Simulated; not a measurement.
{"formula": "Tm2Co3Ga9", "space_group": "Cmcm", "property": "electric field gradients and quadrupole couplings", "method": {"name": "r²SCAN", "program": "our DFT code", "known_error": "In our tests on 74 crystals, 83 quadrupole couplings of various elements lay typically 10% from the measured ones, and within 25% four times in five, though small ones can be far off."}, "notes": ["The gradients are for atoms at rest. Vzz is the tensor's principal value of largest size. A coupling is the size of eQVzz/h, for the isotope's tabulated quadrupole moment Q (Stone, IAEA, INDC(NDS)-0833, 2021). A site's number counts its element's sites in the structure's order.", "In our tests on five metals of lanthanides with 4f in the core, each relaxed in both codes, our DFT code's and VASP's gradients at atoms other than the lanthanide and Pt differed by up to a quarter, and small ones and their asymmetries by more.", "Any hyperfine field from the 4f moments of Tm is left out.", "The remaining notes are on the crystal's structure and ground state.", "Tm is calculated as trivalent, with its 4f electrons held in the core, so their moment and levels are left out. Its PAW file is pslibrary's, regenerated with an added f projector that was set by agreement with VASP."], "caution": "Some of these results are doubtful; see the notes after them.", "structure": {"cell": {"a": 12.538, "b": 7.26, "c": 9.29}, "sites": [["Tm", "8g", 0.1649, 0.1672, 0.25], ["Co", "4a", 0, 0, 0], ["Co", "8e", 0.3288, 0, 0], ["Ga", "4c", 0, 0.879, 0.25], ["Ga", "8f", 0, 0.3345, 0.0605], ["Ga", "8g", 0.1071, 0.5577, 0.25], ["Ga", "16h", 0.1666, 0.1673, 0.5711]], "relaxed_in": "r²SCAN", "starting_structure": "a calculated one from the Materials Project"}, "values": {"sites": {"Tm": {"Vzz_1e21_V_per_m2": null}, "Co1": {"Vzz_1e21_V_per_m2": 2.17, "asymmetry": 0.0, "isotope": "59Co", "quadrupole_coupling_size_MHz": 22.0, "highest_NQR_line_MHz": 4.72}, "Co2": {"Vzz_1e21_V_per_m2": 2.32, "asymmetry": 0.03, "isotope": "59Co", "quadrupole_coupling_size_MHz": 23.5, "highest_NQR_line_MHz": 5.04}, "Ga1": {"Vzz_1e21_V_per_m2": 4.58, "asymmetry": 0.93, "Vzz_axis": "along a", "isotope": "69Ga", "quadrupole_coupling_size_MHz": 18.9, "highest_NQR_line_MHz": 10.7}, "Ga2": {"Vzz_1e21_V_per_m2": 9.97, "asymmetry": 0.01, "Vzz_axis": "at 67° to its shortest bond (to Co)", "isotope": "69Ga", "quadrupole_coupling_size_MHz": 41.2, "highest_NQR_line_MHz": 20.6}, "Ga3": {"Vzz_1e21_V_per_m2": 4.27, "asymmetry": 0.76, "Vzz_axis": "at 89° to its shortest bond (to Co)", "isotope": "69Ga", "quadrupole_coupling_size_MHz": 17.7, "highest_NQR_line_MHz": 9.65}, "Ga4": {"Vzz_1e21_V_per_m2": 6.19, "asymmetry": 0.06, "Vzz_axis": "at 61° to its shortest bond (to Co)", "isotope": "69Ga", "quadrupole_coupling_size_MHz": 25.6, "highest_NQR_line_MHz": 12.8}}}, "ground_state": {"method": "r²SCAN", "program": "our DFT code", "energy_above_hull_meV_per_atom": 0, "magnetic_order_without_4f_moments": "none"}, "notes_on_the_results": {"notes": ["In 10²¹ V/m², Vzz comes out as +0.22 (asymmetry 0.41) at Tm. That isn't given as a value, since the 4f electrons are frozen as a round shell, which leaves out their own gradient.", "By Löwdin's projections, Ga1's p orbital along the axis of Vzz holds 0.67 electrons, and the two across it 0.77 each on average; Ga2's p orbital along the axis of Vzz holds 0.59 electrons, and the two across it 0.80 each on average; Ga4's p orbital along the axis of Vzz holds 0.68 electrons, and the two across it 0.80 each on average. These counts move charge from anions to cations, so they compare only between sites with like neighbours, and to about 0.03 electron. In our tests such counts followed large changes of a gradient, but not always those of about 10%.", "At Co1 and Co2, a coarser mesh of k-points may change the gradient by up to a quarter, or by 0.04 × 10²¹ V/m² where it is small.", "Where the asymmetry is near 1, Vzz's sign and axis say little."]}, "run_times": {"this_property": ["Our DFT code, r²SCAN single point with electric field gradients, 2 runs (28 atoms): 40 s (144 k-points) and 43 s (240 k-points) on 16 vCPUs.", "Our DFT code, r²SCAN single point (28 atoms, 240 k-points): 56 s on 16 vCPUs (AMD EPYC).", "Together these used 37 vCPU-minutes."]}}